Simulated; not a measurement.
{"formula": "SrAl12O19", "space_group": "P6_3mc", "property": "band gap under pressure", "method": {"name": "r²SCAN, from cells of slightly less and more volume with the shape and atoms relaxed, at 0 K", "program": "dft", "known_error": "In our tests of r²SCAN on nine mostly stiff crystals without moments, the gap's dE/d ln V was on average 1.0 eV from the measured one and its dE/dP 7 meV per GPa, though a soft crystal's error per GPa can be many times that."}, "notes": ["The remaining notes are on the crystal's structure and ground state.", "The gap in r²SCAN is typically 20 to 30% too narrow, by our tests."], "structure": {"cell": {"a": 5.567, "c": 22.023}, "sites": [["Sr", "2b", "1/3", "2/3", 0.0002], ["Al", "2a", 0, 0, 0.0132], ["Al", "2a", 0, 0, 0.2527], ["Al", "2b", "1/3", "2/3", 0.2807], ["Al", "2b", "1/3", "2/3", 0.4433], ["Al", "2b", "1/3", "2/3", 0.5621], ["Al", "2b", "1/3", "2/3", 0.7245], ["Al", "6c", 0.1676, 0.8324, 0.8612], ["Al", "6c", 0.1693, 0.8307, 0.1445], ["O", "2a", 0, 0, 0.1027], ["O", "2a", 0, 0, 0.3989], ["O", "2b", "1/3", "2/3", 0.1981], ["O", "2b", "1/3", "2/3", 0.8068], ["O", "6c", 0.1546, 0.8454, 0.7001], ["O", "6c", 0.1555, 0.8445, 0.3035], ["O", "6c", 0.1809, 0.8191, 0.5036], ["O", "6c", 0.4976, 0.5024, 0.1047], ["O", "6c", 0.4979, 0.5021, 0.9007]], "relaxed_in": "r²SCAN", "starting_structure": "a calculated one from the Alexandria database"}, "values": {"gap_slope_with_pressure_meV_per_GPa": 34.3, "gap_slope_with_log_volume_eV": -6.9, "least_direct_gap_slope_with_log_volume_eV": -6.9, "hydrostatic_bulk_modulus_GPa": 201}, "ground_state": {"method": "r²SCAN", "program": "dft", "energy_above_hull_meV_per_atom": 0, "band_gap_eV": 5.55, "magnetic_order": "none"}, "notes_on_the_results": {"notes": ["With 2% less and more volume (steps of 0.02 in ln V), and the shape and atoms relaxed, the pressure changes by +4.16 and −3.88 GPa, which is a bulk modulus of 201 GPa. Each 1% of volume changes a by 0.25% and c by 0.49%.", "The r²SCAN gap changes by +134 meV when squeezed and by −142 meV when stretched, so dE/d ln V is −6.90 eV and dE/dP is 34.3 meV per GPa.", "The gap stays direct, so the least direct gap has nearly the same slope."]}, "run_times": {"this_property": ["r²SCAN relaxation in a fixed cell, 7 runs (64 atoms, 98 k-points): from 39 s (4 steps) to 69 s (5 steps) on 16 vCPUs (AMD EPYC), summing to 5.9 min.", "r²SCAN single point with band energies, 3 runs (64 atoms, bands at 18 k-points): from 16 s (16 k-points) to 21 s (32 k-points) on 16 vCPUs (AMD EPYC), summing to 56 s.", "Together these used 1.8 vCPU-hours."]}}